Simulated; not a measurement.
{"formula": "TiVAl", "space_group": "P6_3/mmc", "property": "electric field gradients and quadrupole couplings", "method": {"name": "r²SCAN", "program": "dft", "known_error": "In our tests on 74 crystals, none a known magnet or with a U, 83 quadrupole couplings lay typically 10% from the measured ones, but small ones can be far off, and in four salts with nearly degenerate d orbitals Fe's Mössbauer splittings were mostly 1.6 to 3 times too large."}, "notes": ["The gradients are for atoms at rest. Vzz is the tensor's principal value of largest size. A coupling is the size of eQVzz/h, for the isotope's tabulated quadrupole moment Q (Stone, IAEA, INDC(NDS)-0833, 2021).", "The gradients are those of the magnetic state, whose order, uneven filling of the orbitals or slight distortion can give a site a gradient or an asymmetry that the structure's symmetry forbids. Where it makes a site's atoms differ, the largest is given. An NQR line leaves out the hyperfine field of that order, which would split it.", "The remaining notes are on the crystal's structure and ground state.", "r²SCAN can give a metal moments that are too large, or that the real one lacks, and can choose the wrong order.", "r²SCAN's large moments on V made several metals' volumes over 5% too large in our tests."], "caution": "Some of these results are doubtful; see the notes after them.", "structure": {"cell": {"a": 4.463, "c": 5.414}, "sites": [["Ti", "2a", 0, 0, 0], ["V", "2c", "1/3", "2/3", 0.25], ["Al", "2d", "1/3", "2/3", 0.75]], "relaxed_in": "r²SCAN", "starting_structure": "a calculated one from the Open Quantum Materials Database"}, "values": {"sites": {"Ti": {"Vzz_1e21_V_per_m2": -0.9, "asymmetry": 0.0, "isotope": "49Ti", "quadrupole_coupling_size_MHz": 5.38, "highest_NQR_line_MHz": 1.15}, "V": {"Vzz_1e21_V_per_m2": 4.85, "asymmetry": 0.0, "isotope": "51V", "quadrupole_coupling_size_MHz": 6.09, "highest_NQR_line_MHz": 1.31}, "Al": {"Vzz_1e21_V_per_m2": 1.47, "asymmetry": 0.0, "Vzz_axis": "along c (towards a neighbouring V)", "isotope": "27Al", "quadrupole_coupling_size_MHz": 5.2, "highest_NQR_line_MHz": 1.56}}}, "ground_state": {"method": "r²SCAN", "program": "dft", "energy_above_hull_meV_per_atom": 46, "magnetic_order": "antiferromagnetic"}, "notes_on_the_results": {"notes": ["By Löwdin's projections, Al's p orbital along the axis of Vzz holds 0.84 electrons, and the two across it 0.93 each on average. These counts move charge from anions to cations, so they compare only between sites with like neighbours, and to about 0.03 electron. In our tests an imbalance of under 0.2 electron followed the gradient poorly.", "At Ti and V, a coarser mesh of k-points may change the gradient by up to a quarter, or by 0.04 × 10²¹ V/m² where it is small."]}, "run_times": {"this_property": ["r²SCAN single point with electric field gradients (6 atoms, 4,860 k-points, spin-polarised): 42 s on 16 vCPUs (AMD EPYC).", "r²SCAN single point with electric field gradients (6 atoms, 2,352 k-points, spin-polarised): 92 s on 4 vCPUs (AMD EPYC).", "r²SCAN single point (6 atoms, 1,089 k-points, spin-polarised): 58 s on 4 vCPUs (AMD EPYC).", "Together these used 21 vCPU-minutes."]}}